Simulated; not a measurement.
{"formula": "Sc2WRu5Si2", "space_group": "P4/mbm", "property": "Mössbauer parameters", "of": {"nucleus": "99Ru"}, "method": {"name": "r²SCAN", "program": "dft", "known_error": "In our tests its isomer shifts missed 11 measured ones by 0.06 mm/s on average, of a range of 1.9."}, "notes": ["The parameters are for atoms at rest. Velocities are for the γ ray of 89.4 keV. The coupling is eQVzz, for the excited level's tabulated quadrupole moment Q of +231 mb (Stone, IAEA, INDC(NDS)-0833, 2021). A site's number counts its element's sites in the structure's order.", "The isomer shift is against Ru metal, from the density at the nucleus by a straight line that is fitted to the measured shifts of 11 sites. Four of those are complex ions, which we calculated in salts of our own choice. We haven't compared this nucleus's calculated couplings with measured ones.", "Spin–orbit coupling is left out, which can move the gradients at and beside W. In our tests it moved some heavy elements' by next to nothing, and Bi's in Bi₂Se₃ by over half."], "caution": "The crystal's structure or ground state is in some doubt; see the notes after the results.", "structure": {"cell": {"a": 9.767, "c": 3.156}, "sites": [["Sc", "4g", 0.1723, 0.6723, 0], ["W", "2a", 0, 0, 0], ["Ru", "2c", 0, 0.5, 0.5], ["Ru", "8j", 0.0697, 0.2041, 0.5], ["Si", "4g", 0.3732, 0.8732, 0]], "relaxed_in": "r²SCAN", "starting_structure": "a calculated one from the Alexandria database"}, "values": {"sites": {"Ru1": {"isomer_shift_mm_per_s": -0.29, "quadrupole_coupling_mm_per_s": 0.62, "Vzz_1e21_V_per_m2": 8.05, "asymmetry": 0.19, "Vzz_axis": "along c"}, "Ru2": {"isomer_shift_mm_per_s": -0.22, "quadrupole_coupling_mm_per_s": -0.52, "Vzz_1e21_V_per_m2": -6.76, "asymmetry": 0.61, "Vzz_axis": "at right angles to c"}}, "mean_isomer_shift_mm_per_s": -0.23}, "ground_state": {"method": "r²SCAN", "program": "dft", "energy_above_hull_meV_per_atom": 0, "magnetic_order": "none"}, "notes_on_the_results": {"notes": ["By Löwdin's projections, Ru1's d orbitals hold 7.59 electrons, and dxy + dx²−y² − (dxz + dyz)/2 − dz² is +0.11, with z along the axis of Vzz; Ru2's d orbitals hold 7.46 electrons, and dxy + dx²−y² − (dxz + dyz)/2 − dz² is −0.25, with z along the axis of Vzz. These counts move charge from anions to cations, so they compare only between sites with like neighbours, and to about 0.03 electron. A positive imbalance makes Vzz more positive, but uneven p orbitals, which aren't counted, often outweigh it.", "The remaining notes are on the crystal's structure and ground state.", "The ground state's bands, in r²SCAN, touch or overlap only slightly, and that functional can close a real gap."]}, "run_times": {"this_property": ["r²SCAN single point with electric field gradients, 2 runs (20 atoms): 14 s (288 k-points) and 25 s (640 k-points) on 16 vCPUs.", "r²SCAN single point (20 atoms, 288 k-points): 16 s on 16 vCPUs (AMD EPYC).", "Together these used 15 vCPU-minutes."]}}